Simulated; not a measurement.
{"formula": "K2VO(P2O7)", "space_group": "P4bm", "property": "refractive index and optical absorption", "method": {"name": "r²SCAN+U by independent particles, moved to HSE06's gap, without excitons, local fields, phonons or spin–orbit coupling", "program": "dft", "known_error": "We have no test on magnets, and in our tests on 54 other crystals with direct gaps over 1.2 eV, it missed the refractive index measured below the gap by 3% on average."}, "notes": ["In a magnet one shift for all transitions is crude, and those within an ion's own shell, which colour many such crystals, are missing.", "The onsets share the error of HSE06's gap. In our tests on seven magnetic oxides of Ti or V, HSE06's gap was 0.9 to 2.2 eV wider than the measured one.", "The remaining notes are on the crystal's structure and ground state.", "r²SCAN+U can choose the wrong magnetic order, or give one to a crystal that really has none.", "A U can give moments to a compound with one d electron that really has none, as it does the metal SrVO₃, and VO₂, whose ions really pair."], "caution": "Some of these results are doubtful; see the notes after them.", "values": {"refractive_index_at_long_wavelengths": 1.61, "electronic_permittivity": 2.61, "refractive_index_at_589_nm": 1.63, "refractive_index_at_589_nm_by_polarisation": {"across c": 1.6, "along c": 1.7}, "birefringence_at_long_wavelengths": 0.095, "birefringence_at_589_nm": 0.099, "abbe_number": 59, "onset_of_direct_absorption_at_1_per_μm_eV": 5.44, "onset_above_band_gap_eV": 1.11, "onset_of_direct_absorption_at_10_per_μm_eV": 7.09, "direct_absorption_at_589_nm_per_μm": 0, "efficiency_of_an_ideal_solar_cell_0.5_μm_thick_by_direct_absorption_percent": 0.0}, "structure": {"cell": {"a": 8.323, "c": 5.365}, "sites": [["K", "4c", 0.1716, 0.6716, 0], ["V", "2a", 0, 0, 0.473], ["P", "4c", 0.3717, 0.8717, 0.4839], ["O", "2a", 0, 0, 0.7693], ["O", "2b", 0.5, 0, 0.3721], ["O", "4c", 0.3738, 0.8738, 0.7611], ["O", "8d", 0.0757, 0.2138, 0.3619]], "relaxed_in": "r²SCAN+U (U = 1 eV on V)", "starting_structure": "a measured one from the Crystallography Open Database"}, "ground_state": {"method": "r²SCAN+U", "program": "dft", "energy_above_hull_meV_per_atom": 2, "magnetic_order": "antiferromagnetic"}, "notes_on_the_results": {"notes": ["Every transition is moved up by 1.72 eV, which makes the least direct gap 4.33 eV, as in HSE06. That is also its band gap.", "The transition across r²SCAN+U's least direct gap, at M, is forbidden or nearly so: its Kane energy 2|p|²/m is under 0.01 eV. No transition at that point up to 3.0 eV higher has a mean Kane energy of 1 eV.", "Direct absorption that is under 1 per μm, but can still matter in a thick piece, begins at the least direct gap of 4.33 eV.", "Some polarisation reaches 1 per μm at 5.43 eV, but from 5.54 to 6.01 eV none does, and only at 6.58 eV do they all. By axis, it is first reached at 5.43 eV across c and 6.58 eV along c. In between, the strongest absorption falls back to 0.01 per μm, at 5.89 eV.", "Up to 11 eV, the mean ε₂, smoothed, has peaks of 3.0 at 7.5 eV, 2.6 at 8.3 eV and 2.2 at 9.3 eV.", "A weaker band lies below the main absorption, and the onset at 1 per μm may be either's."]}, "run_times": {"this_property": ["HSE06 single point with band energies (26 atoms, 36 k-points, bands at 6 k-points, spin-polarised): 1.9 min on 16 vCPUs (AMD EPYC).", "r²SCAN+U single point with independent-particle optics, 2 runs (26 atoms, 175 k-points, spin-polarised): 72 s (1 k-point for the optics, 52 empty bands) and 14 min (89 empty bands) on 16 vCPUs (AMD EPYC).", "Together these used 4.6 vCPU-hours."]}}